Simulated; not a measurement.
{"formula": "NpPuO6", "space_group": "P-1", "property": "effective masses", "method": {"name": "r²SCAN+rVV10 without spin–orbit coupling or phonons, as the bare bands' conductivity masses, averaged over each edge's carriers at 300 K", "program": "The DFT code and BoltzTraP2 26.3.1"}, "notes": ["A carrier's mass is the harmonic mean over directions.", "The distance to the next band is the least at one k-point, among the states within 0.1 eV of the edge.", "The moments are held in their order, which a real crystal may have lost at 300 K. Another order, even of nearly the same energy, can halve or double a heavy mass.", "Values are capped at 50 mₑ. A heavier mass is only rough, and the interpolation's noise can make it far too light.", "In reality an actinide's 5f bands are much changed by spin–orbit coupling and by correlation, which are left out, so the figures for any edge that is made of them are only a rough guide.", "The remaining notes are on the crystal's structure and ground state.", "A partly filled 5f shell has several states in r²SCAN, and a calculation can end in one that is up to 0.1 eV per atom above the lowest, with another gap and another ranking of the magnetic orders.", "The ground state's moments on neptunium and plutonium are the spins alone, without the orbital moments that spin–orbit coupling brings. The real moments on neptunium and plutonium, and their order, may be quite different, or they may vanish.", "r²SCAN puts the filled 5f levels of neptunium and plutonium too high and the empty ones too low, so the real gap may be much wider than r²SCAN's, as it was by 1.5 to 2 eV in our tests of three dioxides.", "r²SCAN+rVV10 can choose the wrong magnetic order, or give one to a crystal that really has none."], "caution": "Some of these results are doubtful; see the notes after them.", "values": {"electron_mass_mₑ": 8.7, "electron_masses_by_direction_mₑ": {"along [11−1]": 3.5, "at 9° from a": 22, "at 17° from [011]": "over 50"}, "electron_density_of_states_mass_mₑ": 9.5, "effective_density_of_conduction_states_at_300_K_per_cm3": 7.4e+20, "distance_to_the_next_conduction_band_of_its_spin_eV": 0.29, "hole_mass_mₑ": 10, "hole_masses_by_direction_mₑ": {"along [11−1]": 3.9, "at 8° from a": 24, "at 14° from [011]": "over 50"}, "hole_density_of_states_mass_mₑ": 11, "effective_density_of_valence_states_at_300_K_per_cm3": 8.5e+20, "distance_to_the_next_valence_band_of_its_spin_eV": 0.51}, "structure": {"cell": {"a": 3.712, "b": 4.881, "c": 6.2, "alpha": 83.32, "beta": 71.02, "gamma": 98.98}, "sites": [["Np", "1a", 0, 0, 0], ["Pu", "1g", 0, 0.5, 0.5], ["O", "2i", 0.0421, 0.7317, 0.8178], ["O", "2i", 0.3646, 0.7901, 0.1722], ["O", "2i", 0.305, 0.2545, 0.5159]], "relaxed_in": "r²SCAN+rVV10", "starting_structure": "a calculated one from the Alexandria database"}, "ground_state": {"method": "r²SCAN+rVV10", "program": "dft", "energy_above_hull_meV_per_atom": 49, "magnetic_order": "antiferromagnetic", "kind_of_order_is_decided_in_this_method": false}, "notes_on_the_results": {"notes": ["Electrons: 3.45 mₑ along [11−1], 22.5 at 9° from a and 89 at 17° from [011], with a harmonic mean of 8.67. Their density-of-states mass, with all bands and valleys, is 9.52 mₑ. At the edge's own wavevector, the next band of its spin lies 0.30 eV higher. Among the states within 0.1 eV of the edge, that vertical distance falls to about 0.29 eV.", "Holes: 3.89 mₑ along [11−1], 23.6 at 8° from a and 2200 at 14° from [011], with a harmonic mean of 9.99. Their density-of-states mass, with all bands and valleys, is 10.5 mₑ. At the edge's own wavevector, the next band of its spin lies 0.74 eV lower. Among the states within 0.1 eV of the edge, that vertical distance falls to about 0.51 eV.", "The gap of these bands, 0.62 eV, is well under HSE06's, 2.40, so their edges may be other states than the real ones, or have other shapes.", "The magnetic cell is twice as large as the crystal's primitive cell. That folds the bands, so the next band can be the same one, brought from another wavevector.", "The remaining notes are on the crystal's structure and ground state.", "The crystal's relaxation moved far from the starting structure.", "The crystal's strongest bonds, judged by their lengths, formed layers before its relaxation, and now form a three-dimensional network.", "The magnetic order is undecided, since the lowest states are too close to rank with confidence."], "on_the_method": {"known_error": "We have no test on magnets or on bands as narrow as its electrons' and holes', whose masses depend strongly on the functional, and whose real carriers often hop as small polarons."}}, "run_times": {"this_property": ["r²SCAN+rVV10 single point with band energies, 4 runs (16 atoms, 200 k-points, spin-polarised): from 1.9 min (bands at 133 k-points) to 3.2 min (bands at 320 k-points) on 16 vCPUs (Intel Xeon), summing to 9.5 min.", "BoltzTraP2, band interpolation and Boltzmann transport (16 atoms, 6 bands, 394 irreducible k-points): 5 s on 4 vCPUs (Intel Xeon).", "Together these used 2.5 vCPU-hours."]}}